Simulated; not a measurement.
{"material": "amorphous Si₅₆Al₃₀P₁₄ oxide", "family": "silicate glasses and oxynitrides", "design": {"base": "Si", "second": "P", "second_percent": 14, "third": "Al", "third_percent": 30, "fourth": null, "fourth_percent": 0, "nitrogen": 0}, "nominal_atomic_percent": {"Al": 10.27, "O": 65.75, "P": 4.79, "Si": 19.18}, "method": "One cell of this glass, which learned potentials quenched from the melt and DFT then relaxed. One cell's values scatter about the glass's. Springs kept the hot anions from pairing. So fast a quench leaves more disorder than a real glass has, and the composition may really crystallise or unmix. VASP then calculated the cells in r²SCAN+rVV10 at one k-point, without spin. A learned potential proposes how the ions follow a strain or a field, and directions in which it slides are pinned. That can leave one cell's modulus a fifth too high. The moduli are Voigt's averages, an upper bound. Neighbours are counted within 1.32 times the cation's usual distance to its three nearest anions, and their means are over the cations. The mean bond length averages each kind of bond's median. The formation energy is from the elements' crystals and molecules, with no correction. The electrons' responses are plain r²SCAN's. The spectrum is of independent electrons on a finer mesh, with the empty bands raised by HSE06's shift. Tauc's line is fitted where α is 30,000 to 200,000 per cm, and no gap is given where it ends well below the cells' lowest transitions. The index is at 633 nm, from ε∞ in a finite field, with that spectrum's dispersion.", "check_against_measurements": {"summary": "Against measurements on dense films and bulk glasses of oxides and oxynitrides, this method's mean error, and its root-mean-square error in a change, were: density 1% low and 5% (45 cases); Young's modulus 18% low and 21% (29 cases); index 1% high and 3% (34 cases); dielectric constant κ 3% low and 37% (76 cases); Tauc gap 13% low and 23% (31 cases, and 1 with no value). Over amorphous materials of all sorts, they were 1% high and 2% for 50 bond lengths, and 1% high and 13% for 53 coordination numbers. No formation energy or thermal conductivity was compared.", "properties": {"density": {"bar": "met", "least_change_taken_as_resolved": "12%"}, "Young's modulus": {"bar": "missed, with an error in a change of 21% (23% among films), against a bar of 11% and 64% for predicting no change", "least_change_taken_as_resolved": "26%"}, "refractive index": {"bar": "missed, with an error in a change of 4.1% among films, against a bar of 3.5% and 19% for predicting no change", "least_change_taken_as_resolved": "7%"}, "dielectric constant κ": {"bar": "missed, with an error in a change of 37% (45% among films), against a bar of 15% and 90% for predicting no change", "least_change_taken_as_resolved": "57%"}, "Tauc gap": {"bar": "missed, with an error in a change of 23%, against a bar of 9% and 39% for predicting no change", "least_change_taken_as_resolved": "26%"}, "mean bond length": {"bar": "missed, with an error in a change of 2.7% among films, against a bar of 2% and 22% for predicting no change", "least_change_taken_as_resolved": "4%"}, "mean coordination number": {"bar": "missed, with an error in a change of 13% (15% among films), against a bar of 10% and 69% for predicting no change", "least_change_taken_as_resolved": "17%"}}}, "atoms_in_the_cell": {"Al": 9, "O": 64, "P": 5, "Si": 19}, "density_g_per_cm3": 2.296, "youngs_modulus_gpa": 70.064, "mean_coordination": 4.061, "mean_bond_length_angstrom": 1.643, "formation_energy_ev_per_atom": -2.922, "bulk_modulus_gpa": 35.988, "shear_modulus_gpa": 29.802, "failures": [], "structure_from_the_learned_potential": {"cubic_cell_side_angstrom": 11.2, "positions_angstrom": {"Al": [[1.902, 6.963, 0.523], [3.037, 6.817, 3.798], [6.948, 2.0, 7.172], [8.366, 6.134, 7.618], [11.052, 1.467, 8.292], [10.024, 8.417, 7.713], [2.006, 10.399, 7.885], [10.466, 10.646, 6.265], [9.386, 10.429, 0.448]], "O": [[1.361, 2.899, 4.258], [9.808, 0.438, 5.096], [3.487, 0.133, 7.648], [4.811, 0.179, 2.855], [3.489, 7.596, 0.602], [2.524, 6.969, 5.415], [0.655, 2.678, 1.747], [7.24, 0.547, 8.104], [5.234, 1.717, 6.706], [0.063, 8.565, 8.917], [10.823, 7.151, 4.032], [1.325, 1.772, 9.194], [3.715, 2.369, 8.625], [2.873, 1.31, 1.459], [9.087, 4.634, 7.043], [8.907, 8.854, 4.505], [7.694, 2.815, 1.162], [6.884, 9.835, 3.27], [7.683, 5.356, 1.128], [5.559, 3.983, 2.079], [6.809, 6.615, 7.021], [4.015, 2.801, 3.955], [10.824, 10.282, 10.709], [10.783, 2.889, 7.392], [1.844, 10.087, 9.62], [1.502, 6.685, 2.296], [10.06, 6.599, 1.518], [9.33, 0.866, 0.931], [1.47, 5.785, 10.524], [0.529, 0.113, 7.319], [10.948, 8.976, 6.051], [9.633, 0.909, 9.083], [9.507, 7.152, 6.497], [2.585, 3.044, 10.815], [5.317, 5.489, 8.858], [6.257, 8.016, 9.224], [4.325, 7.462, 7.401], [9.967, 2.678, 3.856], [0.931, 8.33, 0.056], [1.955, 6.655, 8.008], [4.009, 5.417, 3.7], [0.237, 4.9, 6.006], [11.099, 4.77, 3.031], [7.958, 2.178, 5.777], [7.969, 1.262, 3.299], [5.298, 9.383, 1.211], [2.81, 9.973, 1.851], [6.843, 0.298, 1.181], [2.946, 3.959, 1.872], [9.244, 10.06, 7.529], [6.573, 3.33, 8.307], [8.083, 7.686, 0.046], [7.777, 5.324, 9.232], [9.127, 9.492, 1.863], [2.547, 0.591, 3.98], [3.945, 8.118, 3.167], [2.307, 9.036, 6.964], [10.985, 5.172, 8.503], [8.213, 9.927, 9.965], [8.781, 7.63, 8.728], [2.831, 2.083, 6.24], [7.818, 7.412, 2.651], [6.117, 4.037, 10.673], [2.12, 4.141, 8.622]], "P": [[2.378, 2.832, 9.331], [0.639, 9.299, 10.146], [10.602, 4.398, 7.099], [3.866, 1.524, 7.253], [6.495, 4.524, 9.24]], "Si": [[8.902, 1.66, 4.576], [4.182, 4.073, 2.928], [8.44, 6.749, 1.323], [7.743, 8.268, 9.804], [3.226, 0.161, 2.547], [8.011, 1.338, 1.683], [2.699, 2.1, 4.579], [5.973, 10.526, 2.136], [8.527, 11.034, 8.671], [3.887, 8.703, 1.685], [0.138, 3.218, 3.245], [6.746, 4.074, 1.007], [8.198, 8.942, 3.055], [2.182, 2.724, 1.205], [2.771, 7.523, 6.883], [10.041, 7.927, 5.164], [1.306, 5.57, 8.958], [5.663, 6.952, 8.072], [11.146, 6.312, 2.703]]}}, "structure_relaxed_by_dft": {"cubic_cell_side_angstrom": 11.224, "positions_angstrom": {"Al": [[1.917, 6.967, 0.527], [3.035, 6.848, 3.815], [6.961, 1.996, 7.189], [8.393, 6.157, 7.624], [11.081, 1.469, 8.299], [10.055, 8.435, 7.725], [1.997, 10.423, 7.899], [10.486, 10.667, 6.274], [9.392, 10.446, 0.449]], "O": [[1.364, 2.909, 4.267], [9.825, 0.442, 5.115], [3.456, 0.155, 7.648], [4.822, 0.18, 2.87], [3.499, 7.613, 0.618], [2.523, 6.983, 5.436], [0.649, 2.701, 1.753], [7.274, 0.553, 8.129], [5.246, 1.706, 6.752], [0.054, 8.585, 8.941], [10.854, 7.175, 4.035], [1.331, 1.778, 9.191], [3.715, 2.375, 8.642], [2.883, 1.334, 1.492], [9.115, 4.657, 7.054], [8.928, 8.86, 4.509], [7.689, 2.814, 1.174], [6.895, 9.848, 3.284], [7.704, 5.362, 1.122], [5.548, 4.015, 2.045], [6.832, 6.636, 7.031], [4.017, 2.835, 3.944], [10.832, 10.258, 10.757], [10.787, 2.9, 7.426], [1.815, 10.131, 9.634], [1.502, 6.704, 2.296], [10.079, 6.603, 1.524], [9.337, 0.862, 0.922], [1.468, 5.788, 10.557], [0.529, 0.113, 7.321], [10.969, 9.0, 6.059], [9.684, 0.884, 9.109], [9.537, 7.168, 6.507], [2.585, 3.019, 10.837], [5.352, 5.482, 8.856], [6.28, 8.012, 9.241], [4.325, 7.46, 7.433], [9.99, 2.683, 3.876], [0.973, 8.338, 0.027], [1.956, 6.652, 8.031], [4.008, 5.455, 3.681], [0.239, 4.888, 6.029], [11.123, 4.787, 3.056], [7.972, 2.181, 5.792], [7.999, 1.257, 3.304], [5.304, 9.399, 1.234], [2.814, 10.011, 1.855], [6.854, 0.288, 1.193], [2.936, 3.988, 1.859], [9.275, 10.079, 7.544], [6.614, 3.336, 8.315], [8.116, 7.694, 0.036], [7.806, 5.339, 9.236], [9.135, 9.513, 1.868], [2.568, 0.604, 4.009], [3.924, 8.16, 3.188], [2.303, 9.041, 7.009], [11.006, 5.18, 8.522], [8.239, 9.94, 9.981], [8.805, 7.648, 8.734], [2.861, 2.121, 6.248], [7.832, 7.425, 2.647], [6.161, 4.042, 10.673], [2.119, 4.143, 8.66]], "P": [[2.382, 2.831, 9.353], [0.635, 9.313, 10.166], [10.623, 4.404, 7.124], [3.869, 1.536, 7.268], [6.532, 4.527, 9.244]], "Si": [[8.917, 1.665, 4.588], [4.181, 4.106, 2.91], [8.459, 6.756, 1.32], [7.769, 8.279, 9.819], [3.234, 0.17, 2.568], [8.021, 1.335, 1.686], [2.714, 2.125, 4.586], [5.982, 10.546, 2.153], [8.559, 11.053, 8.691], [3.883, 8.731, 1.697], [0.135, 3.23, 3.26], [6.759, 4.082, 0.996], [8.21, 8.955, 3.061], [2.179, 2.736, 1.211], [2.771, 7.529, 6.911], [10.069, 7.942, 5.171], [1.305, 5.575, 8.988], [5.679, 6.958, 8.081], [11.172, 6.324, 2.709]]}}, "run_times": ["melt and quench on the learned potential PET-MAD-S 1.6, 2 runs (102 atoms): 3,946 to 3,976 s each on 4 vCPUs (Intel Xeon).", "r²SCAN+rVV10 relaxation in VASP, 6 runs (97 to 102 atoms): 335 to 932 s each on 16 vCPUs (AMD EPYC, Intel Xeon).", "r²SCAN response to a field in VASP, 4 runs (97 to 102 atoms): 711 to 1,634 s each on 16 vCPUs (AMD EPYC, Intel Xeon).", "r²SCAN+rVV10 force constants in VASP, 4 runs (97 to 102 atoms): 444 to 642 s each on 16 vCPUs (AMD EPYC, Intel Xeon).", "r²SCAN+rVV10 elastic constants in VASP, 6 runs (97 to 102 atoms): 574 to 1,119 s each on 16 vCPUs (AMD EPYC, Intel Xeon).", "HSE06 levels in VASP, 4 runs (97 to 102 atoms): 93 to 120 s each on 16 vCPUs (AMD EPYC).", "r²SCAN optical spectrum in VASP, 4 runs (97 to 102 atoms): 362 to 633 s each on 16 vCPUs (AMD EPYC, Intel Xeon).", "melt and quench on the learned potential PET-MAD-S 1.6 (with VASP's single points, to correct its pressure), 4 runs (97 to 102 atoms): 5,242 to 6,577 s each on 4 vCPUs (AMD EPYC).", "r²SCAN response to a field in VASP (again, by damped steps, as the Born charges had missed their sum rule) (97 atoms): 1,944 s on 16 vCPUs (AMD EPYC)."]}